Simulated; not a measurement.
{"formula": "Th2MgRuTl", "space_group": "P2_1/m", "property": "optical response and colour of a metal", "method": {"name": "r²SCAN", "program": "dft", "known_error": "In our tests on 21 metals, its reflectance near 633 nm missed the measured one by 4 percentage points in the median, but by 19 to 28 in copper, TiN and AuAl₂, and in an earlier test by 38 in VN."}, "notes": ["The spectrum is that of independent particles, without local fields or spin–orbit coupling. The free electrons' damping isn't calculated, but taken as 0.1 eV. The transitions between bands are smeared by 0.1 eV, and their lifetimes, which would smooth peaks and dips, are left out.", "A reflectance is a flat surface's at normal incidence, and the colour is that of its mirror reflection in daylight. They and ε are means over polarisations. The film is free-standing and has that mean ε, and the sunlight is AM1.5G. The sphere is far smaller than the wavelength, and a value for a range is a mean over photon energy.", "The lowest plasmon is taken as the first energy at which ε₁ rises through zero with an ε₂ under 2, or under 5 if that zero is sharp. The strongest peak of energy loss can lie far higher. Over 8 eV ε₁ often grazes zero, so the plasmon can be many eV wide, and another zero could have counted. Its energy hasn't been tested against measurement."], "structure": {"cell": {"a": 8.241, "b": 4.036, "c": 8.371, "beta": 108.1}, "sites": [["Th", "2e", 0.0115, 0.25, 0.2304], ["Th", "2e", 0.6596, 0.25, 0.4104], ["Mg", "2e", 0.3525, 0.25, 0.9326], ["Ru", "2e", 0.1181, 0.25, 0.6179], ["Tl", "2e", 0.6846, 0.25, 0.8239]], "relaxed_in": "r²SCAN", "starting_structure": "a calculated one from the Alexandria database"}, "values": {"unscreened_plasma_energy_of_free_electrons_eV": 2.74, "least_unscreened_plasma_energy_over_polarisations_eV": 1.88, "polarisation_of_plasmon_and_onset": "in the direction in which the crystal conducts best", "lowest_plasmon_eV": 12.9, "interband_onset_eV": null, "reflectance_percent": {"450 nm": 55, "550 nm": 59, "633 nm": 59, "650 nm": 59}, "permittivity_at_633_nm": {"ε1": -2.8, "ε2": 24}, "interband_ε2": {"0.5 eV": 77, "0.75 eV": 53, "1 eV": 43, "1.25 eV": 39, "1.5 eV": 33, "2 eV": 24, "3 eV": 14, "5 eV": 8.9}, "plasmonic_quality_−ε1/ε2_at_633_nm": 0.12, "colour_CIELAB": {"L*": 81, "a*": -1, "b*": 3, "C*": 3}, "sunlight_absorbed_by_an_opaque_piece_percent": 39, "daylight_through_a_10_nm_film_percent": 20, "width_of_hyperbolic_range_eV": 0.0, "absorption_of_a_small_sphere_in_water_um2_per_um3": {"400 to 700 nm": 14, "700 to 1350 nm": 4.1}, "mean_interband_ε2_from_800_to_2500_nm": 46}, "ground_state": {"method": "r²SCAN", "program": "dft", "energy_above_hull_meV_per_atom": 0, "magnetic_order": "none"}, "notes_on_the_results": {"notes": ["The free electrons' plasma energy is 2.74 eV (3.6 along b, 2.5 at 29° from a and 1.9 at 47° from c). The plasmon is given for light polarised in the direction in which the crystal conducts best. With the transitions between bands, the lowest plasmon lies at 12.90 eV, where that polarisation's ε₁ rises through zero and ε₂, with the free electrons' part, is 0.66.", "For light polarised in the direction in which the crystal conducts best, the ε₂ of the transitions between bands is already over 1 at 0.3 eV, the lowest energy that is looked at, so no onset is given. A clear window, in which it stays under 1 just above the plasmon, is looked for only where the plasmon lies under 5 eV.", "At 633 nm, by axis, ε is −8.7 + 24i along b, −2.0 + 28i at 31° from a and 2.3 + 19i at 49° from c. Depending on the polarisation, the reflectance runs from 51 to 64%, a contrast of 13 points.", "The absorption of a small sphere of it in water has no strong, clear peak between 0.5 and 5 eV, but rises to 60 μm² per μm³ by 5 eV. The sphere's plasmon needs ε₁ near −3.5 and a small ε₂.", "From 0.3 eV, the lowest energy that is looked at, to 2.22 eV, ε₁ is negative for one polarisation and positive for another, and that is the widest of several such stretches. But to count as hyperbolic it has to be larger in size than ε₂ in both, and no such range is 0.05 eV wide. Within that stretch it comes nearest at 0.30 eV, where ε is −66 + 174i along b and 27 + 88i at 48° from c."]}, "run_times": {"this_property": ["r²SCAN single point with independent-particle optics (10 atoms, 252 k-points, 195 bands, k·p interpolation between the k-points): 2.0 min on 16 vCPUs (Intel Xeon)."]}}